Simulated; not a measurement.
{"formula": "Rb2BaMo2O8", "space_group": "R-3m", "property": "effective masses", "method": {"name": "r²SCAN without spin–orbit coupling or phonons, as the bare bands' conductivity masses, averaged over each edge's carriers at 300 K", "program": "The DFT code and BoltzTraP2 26.3.1"}, "notes": ["A carrier's mass is the harmonic mean over directions.", "The distance to the next band is the least at one k-point, among the states within 0.1 eV of the edge.", "Coordinates of k are in the reciprocal axes of the conventional cell.", "The remaining notes are on the crystal's structure and ground state.", "In a wide-gap oxide of Ti, V, Nb, Ta, Mo or W, the gap in r²SCAN is typically 0 to 15% below the measured edge of absorption, by our tests."], "caution": "Some of these results are doubtful; see the notes after them.", "structure": {"cell": {"a": 6.072, "c": 22.213}, "sites": [["Rb", "6c", 0, 0, 0.1965], ["Ba", "3a", 0, 0, 0], ["Mo", "6c", 0, 0, 0.4013], ["O", "6c", 0, 0, 0.3221], ["O", "18h", 0.1597, 0.8403, 0.5733]], "relaxed_in": "r²SCAN", "starting_structure": "a calculated one from the Materials Cloud three-dimensional crystals database, as copied in the data set Massive Atomic Diversity"}, "values": {"electron_mass_mₑ": 3.6, "electron_masses_by_direction_mₑ": {"in the ab plane": 3.4, "along c": 4.0}, "electron_density_of_states_mass_mₑ": 6.2, "effective_density_of_conduction_states_at_300_K_per_cm3": 3.9e+20, "conduction_bottom_at": "zone-boundary point k = (0.5, 0, 0.5)", "distance_to_the_next_conduction_band_eV": 0.11, "hole_mass_mₑ": 7.0, "hole_masses_by_direction_mₑ": {"in the ab plane": 5.0, "along c": 37}, "hole_density_of_states_mass_mₑ": 7.6, "effective_density_of_valence_states_at_300_K_per_cm3": 5.3e+20, "valence_top_at": "Γ", "distance_to_the_next_valence_band_eV": 0.02}, "ground_state": {"method": "r²SCAN", "program": "dft", "energy_above_hull_meV_per_atom": 0, "magnetic_order": "none"}, "notes_on_the_results": {"on_the_method": {"known_error": "We have no test on bands as narrow as its electrons' and holes', whose masses depend strongly on the functional, and whose real carriers often hop as small polarons."}}, "run_times": {"this_property": ["r²SCAN single point with band energies, 2 runs (13 atoms, 49 k-points): 7 s (bands at 27 k-points) and 9 s (bands at 32 k-points) on 4 vCPUs (AMD EPYC).", "r²SCAN single point with band energies, 3 runs (13 atoms, 49 k-points): from 12 s to 15 s (both of those: bands at 320 k-points) on 16 vCPUs (AMD EPYC), summing to 42 s.", "BoltzTraP2, band interpolation and Boltzmann transport (13 atoms, 11 bands, 234 irreducible k-points): 6 s on 4 vCPUs (AMD EPYC).", "Together these used 13 vCPU-minutes."]}}